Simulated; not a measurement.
{"formula": "Ti6IrSb", "space_group": "Pm-3", "property": "magnetic ground state among collinear orders", "method": {"name": "r²SCAN", "program": "dft", "known_error": "On metals with no moment on V to Ni or in an f shell in our tests, it told rightly whether a magnet has a net moment or is an antiferromagnet in 4 of 7, gave moments to 7 of 18 that have no magnetic order, and made weak magnets' moments several times too large. Its competing phases and elements may have used any of our builds. Put on one zero, their energies agreed within 0.13 meV per atom in nine of ten, but about one magnetic run in fifty ended in another state."}, "notes": ["The moments are spins alone, and a site's is that within a sphere whose radius is about 0.4 of its atom's shortest bond.", "The values with spin–orbit coupling rest on a further run, with no atom moved and the spins started along c. All the others leave it out."], "values": {"magnetic_order": "antiferromagnetic", "kind_of_order_is_decided_in_this_method": false, "net_moment_μB_per_formula_unit": 0.0, "site_moments_μB": {"Ti": [0.2, -0.2, 0.03, -0.03, 0.0]}, "with_spin_orbit": {"sizes_of_spin_moments_μB": {"Ti": {"from": 0.0, "to": 0.2}}}, "without_it_on_the_same_k_points": {"sizes_of_spin_moments_μB": {"Ti": {"from": 0.0, "to": 0.19}}}}, "structure": {"cell": {"a": 5.097}, "sites": [["Ti", "6f", 0.2369, 0, 0.5], ["Ir", "1a", 0, 0, 0], ["Sb", "1b", 0.5, 0.5, 0.5]], "relaxed_in": "r²SCAN", "starting_structure": "a calculated one, made by putting other elements into a structure from the Materials Project or the Crystallography Open Database and relaxing it with the learned potential PET-OMat"}, "ground_state": {"method": "r²SCAN", "program": "dft", "energy_above_hull_meV_per_atom": 16}, "notes_on_the_results": {"notes": ["The magnetic order is undecided, since the lowest states are too close to rank with confidence. The values are for one of them. Spins are parallel out to 2.42 Å, and opposed in all of the Ti–Ti pairs at 2.68 Å. The spins form (110) layers 1.7 to 1.9 Å apart, two up and two down. Only some starts reach its moments, and DFT often gives such a metal moments that the real one lacks, so this one's may not be real.", "This is the lowest state found from 11 collinear starts. With the two compared states relaxed and with the full k-points, this state lies 1.2 meV per magnetic atom below the state without moments. The atoms that count as magnetic here are 1/3 of the Ti."]}}